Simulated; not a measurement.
{"formula": "BiCdS2Br", "space_group": "C2/m", "property": "point defect", "of": {"defect": "N on S's site", "site": ["S", "4i", 0.0812, 0, 0.7564]}, "method": {"name": "HSE06 supercell at one k-point, with the atoms held where r²SCAN left them after a search in PBEsol, and corrected for its size", "program": "VASP 6.6.1, with our DFT code for the band gap and the permittivities, and pydefect 0.10.1 for the correction"}, "notes": ["Charges from +1 to −1 were calculated, in a supercell of 50 atoms whose images lie 9.7 Å apart. There, at one mean-value k-point, away from Γ, VASP relaxed nine defect structures with PBEsol, and then, with r²SCAN, the best at each charge that the defect held. A relaxation stops, often at its first step in the second functional, once it is predicted to gain under 4 meV more in the first or 8 meV in the second, and that gain is counted. One that runs out of steps may have up to 50 meV left. The size correction (after Kumagai and Oba) uses a static permittivity of 15 to 53 by axis. Of two sites it is on the one that is lowest at a charge of −1, by 0.47 eV in PBEsol. Its other charges were started only there, and on another site its levels may differ.", "Only the nearest neighbours are listed, so longer bonds may be left out.", "In such a compound of Bi, HSE06's gap may be too wide as well as too narrow, and the levels' depths err with it.", "The remaining notes are on the crystal's structure and ground state.", "Without spin–orbit coupling, the gap in r²SCAN of a compound of Pb, Bi or Po can be far wider than the real one, as it is in PbTe and Bi₂Te₃.", "With spin–orbit coupling a gap in r²SCAN is usually too narrow, so it needn't be nearer the real one than the gap without."], "structure": {"cell": {"a": 13.073, "b": 4.03, "c": 9.656, "beta": 91.58}, "sites": [["Bi", "4i", 0.283, 0, 0.1941], ["Cd", "2a", 0, 0, 0], ["Cd", "2c", 0, 0, 0.5], ["S", "4i", 0.0812, 0, 0.7564], ["S", "4i", 0.3563, 0, 0.9464], ["Br", "4i", 0.3625, 0, 0.57]], "relaxed_in": "r²SCAN", "starting_structure": "a measured one from the Crystallography Open Database"}, "values": {"host_band_gap_eV": 2.58, "stable_charges": [0, -1], "transition_levels": [{"charges": "0/-1", "above_valence_band_eV": 0.12, "below_conduction_band_eV": 2.46}]}, "ground_state": {"method": "r²SCAN", "program": "our DFT code", "energy_above_hull_meV_per_atom": 0, "magnetic_order": "none"}, "notes_on_the_results": {"notes": ["VASP then ran HSE06 on four of the defect's structures and on the perfect cell, with the atoms held. Those are the states that were stable in r²SCAN or might become so, and the hybrid hasn't tested any other charge. The valence-band top is the perfect cell's highest level, moved by r²SCAN's step from its k-point to the true top, and the gap of 2.6 eV is HSE06's by our DFT code. These values leave out spin–orbit coupling, which narrows the ground state's gap by 0.43 eV.", "As the Fermi level rises through the gap, the defect's charge goes from 0 to −1. (0/−1) lies 0.12 eV above the valence-band top and 2.46 eV below the conduction-band bottom. No positive state was found to be stable in the gap (though the crossing (+1/0) lies only 0.30 eV inside the valence band).", "Counting from the valence-band top, the study from r²SCAN's energies, in the same gap, has (+1/0) at 0.03 eV; (0/−1) at 0.33 eV. Not all of that study's levels are settled.", "At a charge of −1, it has 2 Cd at 2.24 to 2.28 Å and 2 Bi at 2.26 Å, where S had 2 Cd at 2.61 to 2.67 Å and 2 Bi at 2.72 Å, and lies 0.4 Å off the site, and one Cd atom has moved 0.8 Å towards the defect's site. At a charge of 0, with one unpaired electron and 40% of the atoms' spin on one N, it has 2 Cd at 2.28 Å and 2 Bi at 2.28 Å, where S had 2 Cd at 2.61 to 2.67 Å and 2 Bi at 2.72 Å, and lies 0.4 Å off the site, and one Cd atom has moved 0.8 Å towards the defect's site."], "on_the_method": {"known_error": "Only two deep acceptors' levels were checked, which were 0.06 and 0.13 eV deeper than measured."}}, "run_times": {"this_property": ["Our DFT code, r²SCAN single point, 2 runs (10 atoms): 8 s (40 k-points) and 15 s (162 k-points) on 4 vCPUs (AMD EPYC).", "Our DFT code, HSE06 single point with band energies (10 atoms, 48 k-points, bands at 1 k-point): 42 s on 16 vCPUs (AMD EPYC).", "Our DFT code, r²SCAN single point with band energies (10 atoms, 96 k-points, bands at 4 k-points): 19 s on 4 vCPUs (Intel Xeon).", "Our DFT code, r²SCAN DFPT Γ-point phonons, permittivity and Born charges with their ground state (10 atoms, 60 k-points, further k-points of its own for the field's response): 53 s on 16 vCPUs (AMD EPYC).", "pydefect, finite-size charge corrections, 20 runs: 2 to 5 s each on 4 vCPUs, summing to 54 s.", "Its runs, timed or not, include those on the perfect crystal, and the semilocal search for the defect's structures."]}}